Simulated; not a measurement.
{"formula": "Nb2Mn3Fe", "space_group": "C2", "property": "electric field gradients and quadrupole couplings", "method": {"name": "r²SCAN", "program": "dft", "known_error": "In our tests on 74 crystals, none a known magnet or with a U, 83 quadrupole couplings lay typically 10% from the measured ones, but small ones can be far off, and in four salts with nearly degenerate d orbitals Fe's Mössbauer splittings were mostly 1.6 to 3 times too large."}, "notes": ["The gradients are for atoms at rest. Vzz is the tensor's principal value of largest size. A coupling is the size of eQVzz/h, for the isotope's tabulated quadrupole moment Q (Stone, IAEA, INDC(NDS)-0833, 2021). A site's number counts its element's sites in the structure's order.", "The gradients are those of the magnetic state, whose order, uneven filling of the orbitals or slight distortion can give a site a gradient or an asymmetry that the structure's symmetry forbids. Where it makes a site's atoms differ, the largest is given. An NQR line leaves out the hyperfine field of that order, which would split it.", "The remaining notes are on the crystal's structure and ground state.", "r²SCAN puts the magnetic metals Cr, Fe and Co too low in energy beside many of their compounds, so one that has been made can seem unstable, most of all where that element is among its competing phases.", "A non-collinear magnetic order, of which none was calculated, may be lower.", "r²SCAN can give a metal moments that are too large, or that the real one lacks, and can choose the wrong order."], "caution": "Some of these results are doubtful; see the notes after them.", "values": {"sites": {"Nb": {"Vzz_1e21_V_per_m2": -2.44, "asymmetry": 0.33, "Vzz_axis": "towards a neighbouring Nb", "isotope": "93Nb", "quadrupole_coupling_size_MHz": 18.9, "highest_NQR_line_MHz": 3.11}, "Mn1": {"Vzz_1e21_V_per_m2": -1.82, "asymmetry": 0.31, "isotope": "55Mn", "quadrupole_coupling_size_MHz": 14.6, "highest_NQR_line_MHz": 4.29}, "Mn2": {"Vzz_1e21_V_per_m2": -1.69, "asymmetry": 0.86, "isotope": "55Mn", "quadrupole_coupling_size_MHz": 13.5, "highest_NQR_line_MHz": 3.65}, "Fe": {"Vzz_1e21_V_per_m2": -3.54, "asymmetry": 0.18}}}, "structure": {"cell": {"a": 8.569, "b": 4.903, "c": 4.966, "beta": 125.12}, "sites": [["Nb", "4c", 0.1272, 0, 0.8774], ["Mn", "2a", 0, 0.5184, 0], ["Mn", "4c", 0.2444, 0.2894, 0.4946], ["Fe", "2b", 0, 0.5307, 0.5]], "relaxed_in": "r²SCAN", "starting_structure": "a calculated one from the Alexandria database"}, "ground_state": {"method": "r²SCAN", "program": "dft", "energy_above_hull_meV_per_atom": 44, "magnetic_order": "antiferromagnetic"}, "notes_on_the_results": {"notes": ["By Löwdin's projections, Nb's d orbitals hold 4.46 electrons, and dxy + dx²−y² − (dxz + dyz)/2 − dz² is −0.01, with z along the axis of Vzz. These counts move charge from anions to cations, so they compare only between sites with like neighbours, and to about 0.03 electron. A positive imbalance makes Vzz more positive, but uneven p orbitals, which aren't counted, often outweigh it.", "At Mn1, Mn2 and Fe, a coarser mesh of k-points may change the gradient by up to a quarter, or by 0.04 × 10²¹ V/m² where it is small.", "Where the asymmetry is near 1, Vzz's sign and axis say little.", "The remaining notes are on the crystal's structure and ground state.", "The crystal's relaxation began in space group R-3m with 6 atoms in the primitive cell, and didn't keep that symmetry.", "Another structure of this formula, one from OQMD in space group P6_3/mmc, lies 10 meV per atom below the crystal.", "Against the structure on which the magnetic orders were first compared, the lowest one's relaxation shifts atoms by up to 0.11 Å."]}, "run_times": {"this_property": ["r²SCAN single point with electric field gradients, 2 runs (12 atoms, spin-polarised): 47 s (490 k-points) and 97 s (1,120 k-points) on 16 vCPUs (AMD EPYC).", "r²SCAN single point (12 atoms, 500 k-points, spin-polarised): 71 s on 16 vCPUs (AMD EPYC).", "Together these used 57 vCPU-minutes."]}}